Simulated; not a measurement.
{"formula": "Y2Ti2O5S2", "space_group": "I4/mmm", "property": "spin–orbit splittings at the band edges", "method": {"name": "r²SCAN with spin–orbit coupling", "program": "dft", "known_error": "In our tests on 11 semiconductors with no atom heavier than tellurium, r²SCAN's split-off energies were typically 5% under the measured ones (in Carrier and Wei, arXiv:cond-mat/0403409), while its gaps are usually too narrow, and its spin splittings have had only one test against measurement (Sakano et al., arXiv:1205.3005)."}, "notes": ["The bands, and so the gap, were made self-consistent with spin–orbit coupling, with no atom moved.", "The crystal has an inversion, which with time reversal keeps every level twofold, so no band's spins are split.", "The remaining notes are on the crystal's structure and ground state.", "The gap in r²SCAN is typically 20 to 30% too narrow, by our tests."], "structure": {"cell": {"a": 3.77, "c": 22.965}, "sites": [["Y", "4e", 0, 0, 0.3339], ["Ti", "4e", 0, 0, 0.0783], ["O", "2a", 0, 0, 0], ["O", "8g", 0, 0.5, 0.0991], ["S", "4e", 0, 0, 0.2047]], "relaxed_in": "r²SCAN", "starting_structure": "a calculated one from the Materials Project"}, "values": {"r²SCAN_gap_without_the_coupling_eV": 1.14, "r²SCAN_gap_with_the_coupling_eV": 1.1, "valence_top_at": "Γ", "conduction_bottom_at": "Γ", "valence_split_off_energy_eV": 0.12, "valence_spin_splitting_meV": 0, "valence_spin_splitting_coefficient_α_eV_Å": 0, "conduction_spin_splitting_meV": 0, "conduction_spin_splitting_coefficient_α_eV_Å": 0}, "measured": ["Measured: band gap 1.9 eV (Ruddlesden-Popper type layered perovskite, tetragonal, powder, UV-vis diffuse reflectance spectroscopy).", "Measured: band gap 1.9 eV."], "ground_state": {"method": "r²SCAN", "program": "dft", "energy_above_hull_meV_per_atom": 0, "magnetic_order": "none"}, "notes_on_the_results": {"notes": ["Without the coupling, the valence edge at Γ has three levels within 241 meV. With it, the second pair of levels there lies 75 meV lower than the first, and the third 296 meV lower. That fits one threefold level which the crystal field has split, with a split-off energy of 124 meV, though the levels' orbitals weren't examined.", "Without the coupling, the conduction edge isn't a threefold level that lies clear of the other bands, so it gets no split-off energy."]}, "run_times": {"this_property": ["r²SCAN+SOC single point with band energies (11 atoms, 72 k-points, with a search for the band edges over many further k-points): 8 s on 16 vCPUs (AMD EPYC)."]}}